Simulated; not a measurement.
{"formula": "CuPdF4", "space_group": "Pnc2", "property": "electric field gradients and quadrupole couplings", "method": {"name": "r²SCAN+U (U = 3 eV on Cu)", "program": "dft", "known_error": "In our tests on 74 crystals, none a known magnet or with a U, 83 quadrupole couplings lay typically 10% from the measured ones, but small ones can be far off, and in four salts with nearly degenerate d orbitals Fe's Mössbauer splittings were mostly 1.6 to 3 times too large."}, "notes": ["The gradients are for atoms at rest. Vzz is the tensor's principal value of largest size. A coupling is the size of eQVzz/h, for the isotope's tabulated quadrupole moment Q (Stone, IAEA, INDC(NDS)-0833, 2021). A site's number counts its element's sites in the structure's order.", "The gradients are those of the magnetic state, whose order, uneven filling of the orbitals or slight distortion can give a site a gradient or an asymmetry that the structure's symmetry forbids. Where it makes a site's atoms differ, the largest is given. An NQR line leaves out the hyperfine field of that order, which would split it.", "The remaining notes are on the crystal's structure and ground state.", "r²SCAN+U can choose the wrong magnetic order, or give one to a crystal that really has none.", "Where Cu is beyond divalent, the gap and the moments can be false: r²SCAN with a U gave both to LaCuO₃, whose films are paramagnetic metals (Wang et al., arXiv:2504.07369, 2025)."], "caution": "The crystal's structure or ground state is in some doubt; see the notes after the results.", "values": {"sites": {"Cu": {"Vzz_1e21_V_per_m2": 30.6, "asymmetry": 0.12, "Vzz_axis": "towards a neighbouring F", "isotope": "63Cu", "quadrupole_coupling_size_MHz": 163, "highest_NQR_line_MHz": 81.7}, "Pd": {"Vzz_1e21_V_per_m2": null}, "F1": {"Vzz_1e21_V_per_m2": -9.45, "asymmetry": 0.45}, "F2": {"Vzz_1e21_V_per_m2": -11.5, "asymmetry": 0.54}}}, "structure": {"cell": {"a": 5.339, "b": 4.705, "c": 5.968}, "sites": [["Cu", "2a", 0, 0, 0], ["Pd", "2b", 0.5, 0, 0.2907], ["F", "4c", 0.1612, 0.2429, 0.2614], ["F", "4c", 0.2998, 0.7224, 0.5228]], "relaxed_in": "r²SCAN+U (U = 3 eV on Cu)", "starting_structure": "a calculated one from the Alexandria database"}, "ground_state": {"method": "r²SCAN+U", "program": "dft", "energy_above_hull_meV_per_atom": 45, "magnetic_order": "antiferromagnetic"}, "notes_on_the_results": {"notes": ["In 10²¹ V/m², Vzz comes out as −5.06 (asymmetry 0.06) at Pd. That isn't given as a value, since it's what is left of large parts that cancel, on which our codes have disagreed.", "Among the atoms of Cu, Vzz lies along 2 different directions.", "By Löwdin's projections, Cu's d orbitals hold 9.14 electrons, and dxy + dx²−y² − (dxz + dyz)/2 − dz² is +0.81, with z along the axis of Vzz. These counts move charge from anions to cations, so they compare only between sites with like neighbours, and to about 0.03 electron. A positive imbalance makes Vzz more positive, but uneven p orbitals, which aren't counted, often outweigh it.", "The remaining notes are on the crystal's structure and ground state.", "In its magnetic order, a distortion strains the crystal by up to 0.6% and shifts atoms by up to 0.02 Å, which is averaged out in the structure that is given.", "The electrons with a U may settle in several states, and this is the lowest that a search found in this cell.", "The crystal has moments on Pd, which has no U, and in our tests on such compounds the gap in r²SCAN+U was typically a third of HSE06's."]}, "run_times": {"this_property": ["r²SCAN+U single point with electric field gradients (24 atoms, 128 k-points, spin-polarised): 44 s on 16 vCPUs (AMD EPYC).", "r²SCAN+U single point (24 atoms, 128 k-points, spin-polarised): 59 s on 16 vCPUs (AMD EPYC).", "Together these used 27 vCPU-minutes."]}}